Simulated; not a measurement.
{"material": "amorphous Ti₀.₈Lu₀.₂O₁.₉ on GaN", "family": "amorphous insulators on GaN and silicon carbide", "design": {"channel": "GaN", "host": "Ti", "guest": "Lu", "share": 0.2, "nitrogen": 0}, "what": "one cell of amorphous Ti₀.₈Lu₀.₂O₁.₉", "formula": "Lu8Ti32O76", "method": "Quenched from the melt with the learned potential PET-MAD, which also gave the vibrations, and relaxed with its cell in r²SCAN (our DFT code). The gap with vibrations is from one snapshot, so its difference from the gap at rest is noisy. A gap is at Γ. It passes over one filled level for every 20 anions, and up to as many empty ones that are spread over fewer than ten atoms. The number of empty levels that are passed over is 1 in r²SCAN, 1 in HSE06, and in dielectric-dependent PBE0 1 at rest and 0 in the snapshot. So those four gaps may not all end on the same level. With no empty level passed over in each, and the same filled ones, the gaps would be 3.15, 4.34, 4.85 and 4.90 eV. Our DFT code is version 0.2.0, and VASP is version 6.6.1, in our patched build r10. PET-MAD gives forces in two ways, as the gradient of its energy and by a quicker direct prediction, which needn't agree with it. This cell was quenched with the gradient, and the glasses in the method's own check against measurements with the direct forces. The optical permittivity is from r²SCAN in VASP.", "check_against_measurements": {"summary": "Barriers for holes were compared with 18 photoemission values from three groups, mostly of simple oxides on GaN. A change of insulator within one group's values was 0.63 eV off, against 1.03 eV for predicting no change, but among the metal oxides alone it was hardly better than predicting no change. Barriers for electrons failed the same check (1.6 eV off, no better than no change), and oxynitrides, the interface's own dipole and the other properties are unchecked.", "properties": {"barrier for holes": {"bar": "missed, with an error in a change of 0.63 eV, where 0.5 was allowed and predicting no change gives 1.03", "least_change_taken_as_resolved": "0.65 eV"}}, "failed": {"barrier for electrons": "an error in a change of 1.63 eV, against a bar of 0.50 and 1.60 for predicting no change"}}, "known_limit": "Against 12 measured cases on GaN and SiC, ten of this method's conduction edges were within about 0.8 eV, as often high as low. MgO's was about 3 eV too low, and that of an oxide of Al and Ti 1.5 eV too high. So a change in the barrier for electrons between insulators was no better than predicting none.", "caveats": ["By our own rule, a cell is partly crystallised if its cations' strongest Bragg peak is over half a perfect crystal's. Glassy ones have 0.15 to 0.4 of it, and some lie between.", "The hybrid's gaps of these glasses can miss those of real films by about 2 eV either way. Silica's is 9.9 eV against a measured 8.9 (Afanas'ev and Stesmans, 2000), and MgO's barriers on GaN are 2.3 eV for holes and 0.1 for electrons, against a measured 1.2 and 2.8 (Supardan and colleagues, 2019)."], "quench_ps": 14.1, "partly_crystallised": false, "density_g_cm3": 4.442, "optical_permittivity_zz": 4.487, "gap_ev": {"r2scan": 3.218, "hse06": 4.424, "dielectric_dependent_pbe0": 4.934, "dielectric_dependent_pbe0_with_vibrations": 4.902}, "cations": {"Lu": {"anions_around": 6.625, "median_bond_angstrom": 2.254}, "Ti": {"anions_around": 5.188, "median_bond_angstrom": 1.908}}, "largest_force_left_ev_angstrom": 0.032, "structure_from_learned_potential": {"lattice_angstrom": [[11.563, 0.0, 0.0], [0.0, 11.563, 0.0], [0.0, 0.0, 11.563]], "sites_fractional": [["O", 0.0795, 0.7539, 0.6708], ["O", 0.3099, 0.1006, 0.5292], ["O", 0.2167, 0.5544, 0.417], ["O", 0.4841, 0.7493, 0.4021], ["Ti", 0.1342, 0.4002, 0.0807], ["O", 0.7368, 0.0472, 0.6926], ["O", 0.7166, 0.5903, 0.9656], ["Ti", 0.7759, 0.8789, 0.6991], ["Ti", 0.1121, 0.4325, 0.3749], ["Ti", 0.4087, 0.6566, 0.8793], ["O", 0.4075, 0.4901, 0.8447], ["Lu", 0.9545, 0.4194, 0.6409], ["Ti", 0.3187, 0.6951, 0.4448], ["O", 0.8696, 0.8781, 0.5669], ["Ti", 0.3179, 0.549, 0.1625], ["O", 0.7484, 0.5028, 0.2127], ["Ti", 0.6528, 0.0572, 0.5502], ["Ti", 0.8163, 0.936, 0.1174], ["Ti", 0.4227, 0.1953, 0.606], ["Ti", 0.1409, 0.1707, 0.2323], ["O", 0.1977, 0.8427, 0.058], ["O", 0.5185, 0.1375, 0.2541], ["O", 0.5983, 0.3298, 0.8085], ["O", 0.0042, 0.3765, 0.4677], ["Ti", 0.4426, 0.1224, 0.8934], ["Ti", 0.1285, 0.6605, 0.7872], ["O", 0.7712, 0.3997, 0.545], ["O", 0.6033, 0.2037, 0.6004], ["O", 0.2101, 0.8112, 0.3886], ["O", 0.5436, 0.432, 0.0591], ["O", 0.376, 0.6096, 0.0384], ["Lu", 0.3692, 0.4227, 0.4611], ["O", 0.8864, 0.9046, 0.2639], ["O", 0.2739, 0.7007, 0.824], ["O", 0.0858, 0.7687, 0.2215], ["O", 0.9544, 0.4259, 0.0737], ["Ti", 0.0568, 0.765, 0.0574], ["Ti", 0.6083, 0.8721, 0.9445], ["O", 0.5043, 0.6733, 0.748], ["O", 0.722, 0.0707, 0.1744], ["O", 0.7473, 0.0623, 0.4226], ["O", 0.1157, 0.9921, 0.9002], ["O", 0.8891, 0.4955, 0.8149], ["O", 0.3011, 0.1921, 0.2562], ["O", 0.7021, 0.8451, 0.0743], ["Ti", 0.6828, 0.1439, 0.0269], ["O", 0.955, 0.5599, 0.312], ["O", 0.5301, 0.04, 0.4512], ["O", 0.8099, 0.0353, 0.9857], ["O", 0.5686, 0.664, 0.168], ["O", 0.086, 0.2893, 0.685], ["O", 0.1722, 0.9997, 0.2008], ["Ti", 0.538, 0.5815, 0.6303], ["Ti", 0.2544, 0.9324, 0.4968], ["O", 0.1177, 0.1593, 0.0755], ["O", 0.0507, 0.6813, 0.9244], ["Ti", 0.9537, 0.7374, 0.5846], ["O", 0.4835, 0.7876, 0.9457], ["O", 0.3331, 0.3137, 0.6381], ["O", 0.6795, 0.5243, 0.7215], ["O", 0.335, 0.6891, 0.2616], ["Lu", 0.2234, 0.3676, 0.7835], ["Ti", 0.6304, 0.0364, 0.3077], ["O", 0.5349, 0.4218, 0.5887], ["Lu", 0.9486, 0.9898, 0.4348], ["O", 0.4433, 0.2521, 0.4444], ["O", 0.1029, 0.3383, 0.2324], ["O", 0.3257, 0.9743, 0.3541], ["O", 0.1245, 0.5176, 0.7277], ["O", 0.9099, 0.6873, 0.1271], ["O", 0.1134, 0.9897, 0.5265], ["O", 0.2947, 0.3867, 0.0879], ["O", 0.3949, 0.8788, 0.1702], ["O", 0.5298, 0.2177, 0.0161], ["Ti", 0.4818, 0.7744, 0.2388], ["Ti", 0.8752, 0.136, 0.7108], ["Ti", 0.6433, 0.7785, 0.4439], ["Ti", 0.3953, 0.1187, 0.3682], ["O", 0.6879, 0.8241, 0.822], ["O", 0.4059, 0.4533, 0.2737], ["Lu", 0.1183, 0.1954, 0.5301], ["Ti", 0.9416, 0.7507, 0.2946], ["O", 0.3369, 0.0498, 0.9791], ["Lu", 0.7935, 0.5399, 0.427], ["O", 0.8424, 0.723, 0.7179], ["Ti", 0.7771, 0.6012, 0.8131], ["O", 0.3188, 0.8054, 0.5639], ["O", 0.5844, 0.0314, 0.9296], ["O", 0.4003, 0.5898, 0.5428], ["Lu", 0.9162, 0.3337, 0.9123], ["Ti", 0.1949, 0.0145, 0.031], ["O", 0.9378, 0.1297, 0.572], ["Ti", 0.6417, 0.5481, 0.0971], ["O", 0.049, 0.1331, 0.3524], ["O", 0.4376, 0.0996, 0.7368], ["O", 0.2126, 0.3267, 0.431], ["O", 0.6436, 0.6366, 0.5189], ["O", 0.7667, 0.263, 0.0013], ["O", 0.652, 0.8811, 0.5697], ["O", 0.9207, 0.5872, 0.5513], ["Ti", 0.8986, 0.5361, 0.1662], ["O", 0.7763, 0.7228, 0.3707], ["O", 0.1075, 0.3629, 0.9295], ["O", 0.3687, 0.2681, 0.8783], ["Ti", 0.9593, 0.0068, 0.9062], ["Ti", 0.4914, 0.3708, 0.9075], ["Lu", 0.4359, 0.2998, 0.1711], ["O", 0.1561, 0.5507, 0.132], ["O", 0.9552, 0.1575, 0.855], ["O", 0.9074, 0.9557, 0.7724], ["Ti", 0.2406, 0.8599, 0.2337], ["O", 0.9994, 0.7853, 0.4318], ["O", 0.9602, 0.8946, 0.0382], ["O", 0.6129, 0.881, 0.2977], ["O", 0.8254, 0.2858, 0.7285], ["Ti", 0.6648, 0.3532, 0.6521]]}, "structure_after_r2scan": {"lattice_angstrom": [[11.464, -0.258, -0.054], [-0.258, 11.623, -0.122], [-0.054, -0.122, 11.642]], "sites_fractional": [["O", 0.0774, 0.7555, 0.6795], ["O", 0.3176, 0.0806, 0.5404], ["O", 0.218, 0.5508, 0.4293], ["O", 0.501, 0.7593, 0.4061], ["Ti", 0.1358, 0.359, 0.0867], ["O", 0.7443, 0.0563, 0.6857], ["O", 0.7203, 0.5908, 0.9544], ["Ti", 0.7711, 0.886, 0.6972], ["Ti", 0.1092, 0.434, 0.363], ["Ti", 0.3997, 0.6462, 0.8908], ["O", 0.3865, 0.4793, 0.8502], ["Lu", 0.964, 0.4264, 0.6341], ["Ti", 0.3211, 0.6835, 0.4433], ["O", 0.851, 0.8672, 0.5554], ["Ti", 0.3226, 0.5284, 0.173], ["O", 0.7529, 0.5021, 0.1961], ["Ti", 0.6499, 0.0535, 0.5489], ["Ti", 0.8173, 0.9438, 0.1156], ["Ti", 0.4195, 0.1854, 0.6177], ["Ti", 0.146, 0.1722, 0.2537], ["O", 0.1925, 0.8663, 0.0498], ["O", 0.5198, 0.1359, 0.2524], ["O", 0.592, 0.3377, 0.8056], ["O", 0.9817, 0.4163, 0.4481], ["Ti", 0.4442, 0.1217, 0.9005], ["Ti", 0.1288, 0.6604, 0.7891], ["O", 0.7521, 0.3971, 0.5267], ["O", 0.5972, 0.1988, 0.6023], ["O", 0.2271, 0.8014, 0.373], ["O", 0.5372, 0.4413, 0.0555], ["O", 0.3492, 0.6042, 0.0401], ["Lu", 0.3669, 0.4148, 0.4636], ["O", 0.8896, 0.9087, 0.2593], ["O", 0.2772, 0.703, 0.8225], ["O", 0.0876, 0.7751, 0.2103], ["O", 0.968, 0.4313, 0.0707], ["Ti", 0.0514, 0.7817, 0.051], ["Ti", 0.6049, 0.8737, 0.9429], ["O", 0.5056, 0.6482, 0.7596], ["O", 0.728, 0.0774, 0.173], ["O", 0.75, 0.0608, 0.4261], ["O", 0.113, 0.0248, 0.8981], ["O", 0.9006, 0.5047, 0.808], ["O", 0.3063, 0.1971, 0.2627], ["O", 0.7081, 0.8457, 0.0633], ["Ti", 0.6885, 0.1482, 0.0283], ["O", 0.9562, 0.578, 0.3011], ["O", 0.5294, 0.0342, 0.4402], ["O", 0.8096, 0.0435, 0.9838], ["O", 0.5736, 0.6674, 0.1602], ["O", 0.0754, 0.2919, 0.6818], ["O", 0.1522, 0.0129, 0.193], ["Ti", 0.5444, 0.577, 0.6321], ["Ti", 0.251, 0.9194, 0.4945], ["O", 0.1338, 0.1869, 0.084], ["O", 0.0575, 0.6825, 0.9289], ["Ti", 0.952, 0.7446, 0.5876], ["O", 0.4828, 0.7791, 0.9516], ["O", 0.3102, 0.2889, 0.6409], ["O", 0.6909, 0.52, 0.7101], ["O", 0.3619, 0.6566, 0.2765], ["Lu", 0.2241, 0.3684, 0.7892], ["Ti", 0.6352, 0.0364, 0.3049], ["O", 0.5223, 0.4168, 0.5977], ["Lu", 0.9472, 0.9867, 0.4377], ["O", 0.436, 0.2452, 0.4553], ["O", 0.076, 0.316, 0.2398], ["O", 0.2968, 0.9902, 0.35], ["O", 0.1278, 0.5167, 0.7275], ["O", 0.9079, 0.6926, 0.1177], ["O", 0.113, 0.97, 0.5346], ["O", 0.2981, 0.3733, 0.0865], ["O", 0.3854, 0.864, 0.1836], ["O", 0.5362, 0.2235, 0.012], ["Ti", 0.4849, 0.7658, 0.2431], ["Ti", 0.8813, 0.1521, 0.7035], ["Ti", 0.6566, 0.7775, 0.4488], ["Ti", 0.402, 0.116, 0.3692], ["O", 0.6721, 0.8409, 0.8108], ["O", 0.4123, 0.4338, 0.2808], ["Lu", 0.1408, 0.1806, 0.5479], ["Ti", 0.9372, 0.7538, 0.2919], ["O", 0.342, 0.0579, 0.9994], ["Lu", 0.807, 0.5353, 0.4199], ["O", 0.8389, 0.7344, 0.7241], ["Ti", 0.7853, 0.602, 0.8062], ["O", 0.3117, 0.7946, 0.5618], ["O", 0.5809, 0.0316, 0.9391], ["O", 0.4179, 0.5884, 0.53], ["Lu", 0.9167, 0.3472, 0.9072], ["Ti", 0.1905, 0.0346, 0.0319], ["O", 0.9515, 0.1238, 0.5723], ["Ti", 0.6464, 0.5544, 0.0883], ["O", 0.0642, 0.1234, 0.375], ["O", 0.4391, 0.0935, 0.7452], ["O", 0.195, 0.3246, 0.4335], ["O", 0.6566, 0.6447, 0.5258], ["O", 0.772, 0.2701, 0.0005], ["O", 0.6413, 0.8901, 0.5748], ["O", 0.9146, 0.5969, 0.5589], ["Ti", 0.9052, 0.5422, 0.156], ["O", 0.7788, 0.7175, 0.3575], ["O", 0.108, 0.3551, 0.9305], ["O", 0.3656, 0.2605, 0.8791], ["Ti", 0.9538, 0.019, 0.8999], ["Ti", 0.4865, 0.371, 0.9062], ["Lu", 0.4409, 0.2914, 0.168], ["O", 0.1668, 0.5046, 0.1948], ["O", 0.9445, 0.1699, 0.8528], ["O", 0.9101, 0.9593, 0.7656], ["Ti", 0.2316, 0.8769, 0.2294], ["O", 0.9985, 0.7889, 0.4297], ["O", 0.9569, 0.9073, 0.0283], ["O", 0.6215, 0.8855, 0.2846], ["O", 0.8257, 0.2984, 0.7129], ["Ti", 0.6628, 0.3528, 0.6451]]}, "run_times": ["r²SCAN and HSE06 on the channel's crystal in our DFT code (4 atoms): 11 s on 16 vCPUs (Intel Xeon).", "melt and quench of the insulator on the channel with PET-MAD, 10 runs (293 atoms): 819 to 1,983 s each on 16 vCPUs (AMD EPYC, Intel Xeon).", "r²SCAN relaxation of the stack in our DFT code, 10 runs (383 atoms): 527 to 1,035 s each on 16 vCPUs (Intel Xeon).", "melt, quench and vibrations of the glass with PET-MAD, on its energy's gradient, 6 runs (116 atoms): 3,354 to 4,105 s each on 4 vCPUs (AMD EPYC).", "r²SCAN relaxation of the glass in our DFT code, 6 runs (116 atoms): 348 to 1,095 s each on 16 vCPUs (AMD EPYC, Intel Xeon).", "levels of the glass in our DFT code, once with HSE06 and twice with dielectric-dependent PBE0, 6 runs (116 atoms): 437 to 991 s each on 16 vCPUs (AMD EPYC, Intel Xeon)."]}